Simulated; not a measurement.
{"formula": "Ba2P2O7", "space_group": "Pnma", "property": "refractive index and optical absorption", "method": {"name": "r²SCAN by independent particles, moved to HSE06's gap, without excitons, local fields, phonons or spin–orbit coupling", "program": "dft", "known_error": "In our tests on 54 crystals with direct gaps over 1.2 eV, it missed the refractive index measured below the gap by 3% on average, while Abbe numbers were about a quarter too high, and absorption near the edge was often only half the measured."}, "notes": ["The onsets share the error of HSE06's gap. In our tests on 19 crystals other than halides to which it gave over 6 eV, HSE06 missed the measured gap, mostly an edge of absorption, by 0.65 eV on average, and was usually too narrow.", "The remaining notes are on the crystal's structure and ground state.", "The gap in r²SCAN is typically 20 to 30% too narrow, by our tests."], "caution": "The crystal's structure or ground state is in some doubt; see the notes after the results.", "values": {"refractive_index_at_long_wavelengths": 1.62, "electronic_permittivity": 2.62, "refractive_index_at_589_nm": 1.63, "refractive_index_at_589_nm_by_polarisation": {"along a": 1.63, "along b": 1.64, "along c": 1.63}, "birefringence_at_long_wavelengths": 0.007, "birefringence_at_589_nm": 0.008, "abbe_number": 73, "onset_of_direct_absorption_at_1_per_μm_eV": 7.75, "onset_above_band_gap_eV": 0.78, "onset_of_direct_absorption_at_10_per_μm_eV": 8.62, "direct_absorption_at_589_nm_per_μm": 0, "efficiency_of_an_ideal_solar_cell_0.5_μm_thick_by_direct_absorption_percent": 0.0}, "structure": {"cell": {"a": 9.314, "b": 5.622, "c": 13.87}, "sites": [["Ba", "4c", 0.1389, 0.25, 0.0826], ["Ba", "4c", 0.1582, 0.25, 0.7545], ["P", "4c", 0.0472, 0.25, 0.3147], ["P", "4c", 0.2814, 0.25, 0.4569], ["O", "4c", 0.1173, 0.25, 0.4213], ["O", "4c", 0.2736, 0.25, 0.5666], ["O", "4c", 0.3865, 0.25, 0.1687], ["O", "8d", 0.0963, 0.0258, 0.2623], ["O", "8d", 0.1443, 0.5266, 0.919]], "relaxed_in": "r²SCAN", "starting_structure": "a measured one from the Crystallography Open Database"}, "ground_state": {"method": "r²SCAN", "program": "dft", "energy_above_hull_meV_per_atom": 0, "magnetic_order": "none"}, "notes_on_the_results": {"notes": ["Every transition is moved up by 1.08 eV, which makes the least direct gap 6.97 eV, as in HSE06. That is also its band gap.", "The transition across r²SCAN's least direct gap, at Γ, is forbidden or nearly so: its Kane energy 2|p|²/m is under 0.01 eV. The first transition at that point whose mean Kane energy is 1 eV or more lies 1.50 eV higher.", "Direct absorption that is under 1 per μm, but can still matter in a thick piece, begins at the least direct gap of 6.97 eV.", "Some polarisation reaches 1 per μm at 7.52 eV, and at 7.98 eV all of them do, a spread of 0.45 eV. By axis, it is first reached at 7.96 eV along a, 7.52 eV along b and 7.98 eV along c.", "Up to 14 eV, the mean ε₂, smoothed, has a peak of 3.3 at 10.9 eV.", "The remaining notes are on the crystal's structure and ground state.", "Learned potentials relaxed some other structures of this formula and put them higher, and DFT didn't calculate them, so one may still be lower."]}, "run_times": {"this_property": ["HSE06 single point (44 atoms, 8 k-points): 15 s on 32 vCPUs (AMD EPYC).", "r²SCAN single point with independent-particle optics, 2 runs (44 atoms, 30 k-points): 30 s (1 k-point for the optics, 138 empty bands) and 14 min (198 empty bands) on 16 vCPUs.", "Together these used 4.0 vCPU-hours."]}}